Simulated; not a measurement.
{"formula": "Ba8IrAu3", "space_group": "C222", "property": "plasma frequency and Fermi velocity", "method": {"name": "r²SCAN", "program": "The DFT code and BoltzTraP2 26.3.1", "known_error": "In our tests on 28 metals, its plasma frequencies missed the measured ones by 13% in the median and were mostly too high, most of all in the magnets Fe and FeSn, at 1.7 and 2.6 times the measured."}, "notes": ["BoltzTraP2 interpolated the bands from 1141 irreducible k-points. The sums over the Fermi surface are at 300 K, without spin–orbit coupling. The plasma frequency is Drude's, unscreened. All electrons are taken to have one mean free path λ, which isn't calculated. Correlations that make electrons heavier are left out."], "values": {"plasma_frequency_eV": 1.67, "rms_fermi_velocity_1e5_m_per_s": 3.05, "resistivity_times_mean_free_path_1e-16_ohm_m2": 57.7, "lowest_plasma_frequency_eV": 1.51, "highest_plasma_frequency_eV": 1.88, "resistivity_times_mean_free_path_along_best_axis_1e-16_ohm_m2": 49.3, "resistivity_times_mean_free_path_along_worst_axis_1e-16_ohm_m2": 64.6}, "structure": {"cell": {"a": 9.215, "b": 13.503, "c": 9.314}, "sites": [["Ba", "4g", 0, 0.2247, 0], ["Ba", "4h", 0, 0.2412, 0.5], ["Ba", "8l", 0.2323, 0.0074, 0.2335], ["Ir", "2a", 0, 0, 0], ["Au", "2d", 0, 0, 0.5], ["Au", "4k", 0.25, 0.25, 0.2515]], "relaxed_in": "r²SCAN", "starting_structure": "a calculated one from the Alexandria database"}, "ground_state": {"method": "r²SCAN", "program": "dft", "energy_above_hull_meV_per_atom": 0, "magnetic_order": "none"}, "notes_on_the_results": {"notes": ["The plasma frequency is 1.88 eV along c, 1.60 along b and 1.51 along a, with a root mean square of 1.67. On their own k-mesh, these sums have 0.55 states per eV and atom at the Fermi level.", "The resistivity times λ is 49.3 × 10⁻¹⁶ Ω m² along c, 61.6 along b and 64.6 along a, with a harmonic mean of 57.7."]}, "run_times": {"this_property": ["r²SCAN single point with band energies, 9 runs (12 atoms, 72 k-points): from 17 s (bands at 32 k-points) to 2.6 min (bands at 1,141 k-points) on 16 vCPUs (AMD EPYC), summing to 10 min.", "BoltzTraP2, band interpolation and Boltzmann transport, 5 runs (12 atoms, 7 bands): from 2 s (179 irreducible k-points) to 9 s (1,141 irreducible k-points) on 4 vCPUs (AMD EPYC), summing to 21 s.", "Together these used 2.7 vCPU-hours."]}}